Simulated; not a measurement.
{"formula": "NaTl2V3F12", "space_group": "R-3m", "property": "magnetocrystalline anisotropy and orbital moments", "method": {"name": "r²SCAN with spin–orbit coupling, in the projected form, by second variation, without the spins' canting", "program": "dft", "known_error": "Our tests hardly cover such a crystal, and so don't give its error. r²SCAN has no unique form for spins that can tilt. On 60 random magnets with small cells, in the DFT code but with older PAW data and coarser k-meshes, the spin–orbit part in its multicollinear form, which we trust less, differed from the projected form's by a median of 21%, and had the other sign for 6."}, "notes": ["These values belong to the calculated collinear order, which may well not be the real one, and another order would have others.", "The anisotropy field is 2K/M, the magnetic hardness is √(K/μ₀M²), and the bound on the energy product is for a coercivity as large as that field.", "With so heavy an element, second variation can be a third off a self-consistent result.", "The anisotropy is for 0 K, and includes the dipolar energy. We haven't tested the orbital moments against measurements.", "The remaining notes are on the crystal's structure and ground state.", "In our tests on five chlorides and bromides, the gap in r²SCAN with a U was up to 1.5 eV too narrow. We have tested no fluoride, whose gap may be several eV too narrow.", "r²SCAN+U can choose the wrong magnetic order, or give one to a crystal that really has none."], "caution": "Some of these results are doubtful; see the notes after them.", "structure": {"cell": {"a": 7.484, "c": 17.331}, "sites": [["Na", "3a", 0, 0, 0], ["Tl", "6c", 0, 0, 0.3694], ["V", "9d", 0.5, 0, 0.5], ["F", "18h", 0.1268, 0.8732, 0.1647], ["F", "18h", 0.1684, 0.8316, 0.9426]], "relaxed_in": "r²SCAN+U (U = 1 eV on V)", "starting_structure": "a calculated one from the Alexandria database"}, "values": {"anisotropy_constant_MJ_per_m3": 0.1, "anisotropy_energy_meV_per_magnetic_atom": 0.058, "easy_axis": "c", "direction_is_clear_of_the_known_error": null, "anisotropy_field_T": 1.0, "magnetic_hardness_parameter": 1.42, "bound_on_the_energy_product_kJ_per_m3": 12, "spin_magnetisation_T": 0.25, "orbital_moments_μB": {"spins along c": {"V": -0.042}, "spins along a": {"V": -0.026}}}, "ground_state": {"method": "r²SCAN+U", "program": "dft", "energy_above_hull_meV_per_atom": 15, "magnetic_order": "ferromagnetic", "kind_of_order_is_decided_in_this_method": false}, "notes_on_the_results": {"notes": ["These values may be far off, even in sign, since it is an insulator whose V has 2 of one spin's d orbitals, and none of the other's, over 80% full.", "Spin–orbit coupling is added to the collinear state by second variation. In r²SCAN the spin moments within atomic spheres are V 1.51 μB. This calculation leaves out the U, so its moments and gap differ from the ground state's. Without spin–orbit coupling, and on a rough k-mesh, the gap is about 0.6 eV.", "The easy axis comes out as c. Spins at right angles to it, along a, cost 0.058 meV per magnetic atom more, so K = 0.100 MJ/m³. In our tests on insulators semilocal functionals have missed by as much as this K, so which direction is easiest is in some doubt.", "In meV per magnetic atom, the energy along a less that along c is made of +0.070 from spin–orbit coupling in second variation and −0.011 from the dipolar fields between the atoms (without a sample's shape). Half the change in each element's spin–orbit energy is Na +0.000, Tl −0.013, V +0.067, F +0.015. That splits what two elements cause together equally between them, and would add up to the first part if second order were exact.", "Orbital moments are means over a site's atoms, projected on orthogonalised (Löwdin) atomic orbitals, in second variation, and positive where parallel to the atom's spin.", "The dipolar part is summed over the spin density of the run without spin–orbit coupling. It leaves out each atom's field on itself, taking an atom to be all the points that lie nearest to it. With touching spheres as the atoms, it would be −0.013 meV per magnetic atom, in place of −0.011.", "In its projected form, r²SCAN sees the spin density only along the direction that is being tested, so a tilt of the spins away from that direction has no exchange field. Symmetry lets the spins cant when they lie along some of these directions. The projected form leaves out the energy of that canting, which can exceed the whole anisotropy, and reverse its sign. Second variation in the multicollinear form, which includes canting but can also give an ion a false anisotropy, above all one of spin ½, would make the whole energy along a less that along c −0.016 meV per magnetic atom, in place of +0.058, and a the easiest direction.", "By the DFT code's own check, the state without spin–orbit coupling may be unstable. No lower one was sought, and it could have another anisotropy.", "The finest k-mesh has 512 points, with a smearing of 0.05 eV. The directions are compared by their free energies at that smearing. The PAW data and the cutoff, of 627 eV, are the defaults of the DFT code.", "The remaining notes are on the crystal's structure and ground state.", "The magnetic order is undecided, since the lowest states are too close to rank with confidence."]}, "run_times": {"this_property": ["r²SCAN single point, 2 runs (18 atoms, spin-polarised): 23 s (50 k-points) and 24 s (4×4×4 k-mesh) on 4 vCPUs (Intel Xeon).", "NumPy and SciPy, dipolar sum over the spin density: 21 s on 4 vCPUs (Intel Xeon).", "r²SCAN single point with force-theorem magnetic anisotropy, continued from the converged state, 2 runs (18 atoms, 4×4×4 k-mesh, 8×8×8 k-mesh for the non-self-consistent bands, spin-polarised): 3.1 to 4.0 min each on 4 vCPUs (Intel Xeon).", "Together these used 33 vCPU-minutes."]}}